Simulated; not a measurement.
{"material": "amorphous Ta₅₄Y₂₉Zr₁₇ oxide", "family": "amorphous high-κ oxides", "design": {"base": "Ta", "second": "Zr", "second_percent": 17, "third": "Y", "third_percent": 29, "fourth": null, "fourth_percent": 0, "nitrogen": 0}, "nominal_atomic_percent": {"O": 68.0, "Ta": 17.28, "Y": 9.28, "Zr": 5.44}, "method": "One cell of this glass, which learned potentials quenched from the melt and DFT then relaxed. One cell's values scatter about the glass's. Springs kept the hot anions from pairing. So fast a quench leaves more disorder than a real glass has, and the composition may really crystallise or unmix. VASP then calculated the cells in r²SCAN+rVV10 at one k-point, without spin. A cell counts as relaxed if no force is over 0.15 eV/Å. A learned potential proposes how the ions follow a strain or a field, and directions in which it slides are pinned. That can leave one cell's modulus a fifth too high. The moduli are Voigt's averages, an upper bound. Neighbours are counted within 1.32 times the cation's usual distance to its three nearest anions, and their means are over the cations. The mean bond length averages each kind of bond's median. The formation energy is from the elements' crystals and molecules, whose runs had their own cutoff and k-meshes, with no correction. The electrons' responses are plain r²SCAN's. The spectrum is of independent electrons on a finer mesh, with the empty bands raised by HSE06's shift. Tauc's line is fitted where α is 30,000 to 200,000 per cm, and no gap is given where it ends well below the cells' lowest transitions. The index is at 633 nm, from ε∞ in a finite field, with that spectrum's dispersion.", "check_against_measurements": {"summary": "Against measurements on dense films and bulk glasses of oxides and oxynitrides, this method's mean error, and its root-mean-square error in a change, were: density 1% low and 5% (45 cases); Young's modulus 18% low and 21% (29 cases); index 1% high and 3% (34 cases); dielectric constant κ 3% low and 37% (76 cases); Tauc gap 13% low and 23% (31 cases, and 1 with no value). Over amorphous materials of all sorts, they were 1% high and 2% for 50 bond lengths, and 1% high and 13% for 53 coordination numbers. No formation energy or thermal conductivity was compared.", "properties": {"density": {"bar": "met", "least_change_taken_as_resolved": "12%"}, "Young's modulus": {"bar": "missed, with an error in a change of 21% (23% among films), against a bar of 11% and 64% for predicting no change", "least_change_taken_as_resolved": "26%"}, "refractive index": {"bar": "missed, with an error in a change of 4.1% among films, against a bar of 3.5% and 19% for predicting no change", "least_change_taken_as_resolved": "7%"}, "dielectric constant κ": {"bar": "missed, with an error in a change of 37% (45% among films), against a bar of 15% and 90% for predicting no change", "least_change_taken_as_resolved": "57%"}, "Tauc gap": {"bar": "missed, with an error in a change of 23%, against a bar of 9% and 39% for predicting no change", "least_change_taken_as_resolved": "26%"}, "mean bond length": {"bar": "missed, with an error in a change of 2.7% among films, against a bar of 2% and 22% for predicting no change", "least_change_taken_as_resolved": "4%"}, "mean coordination number": {"bar": "missed, with an error in a change of 13% (15% among films), against a bar of 10% and 69% for predicting no change", "least_change_taken_as_resolved": "17%"}}}, "atoms_in_the_cell": {"O": 68, "Ta": 17, "Y": 9, "Zr": 6}, "density_g_per_cm3": 7.048, "youngs_modulus_gpa": 102.155, "mean_coordination": 6.188, "mean_bond_length_angstrom": 2.103, "formation_energy_ev_per_atom": -3.384, "static_dielectric_constant": 19.418, "refractive_index": 2.106, "tauc_gap_ev": 4.88, "bulk_modulus_gpa": 102.908, "shear_modulus_gpa": 38.273, "electronic_dielectric_constant": 4.275, "hse06_gap_between_levels_at_gamma_ev": 4.582, "failures": [], "structure_from_the_learned_potential": {"cubic_cell_side_angstrom": 10.979, "positions_angstrom": {"O": [[10.786, 2.184, 10.045], [9.598, 7.013, 3.322], [3.371, 5.549, 9.59], [0.524, 2.423, 1.875], [8.487, 3.394, 8.605], [8.728, 5.429, 6.767], [2.936, 2.142, 1.229], [9.589, 7.319, 8.373], [2.826, 1.122, 3.838], [7.535, 0.888, 4.798], [7.4, 5.965, 9.744], [2.455, 3.305, 6.804], [7.417, 7.569, 2.185], [9.434, 10.654, 10.591], [6.395, 10.019, 10.908], [3.602, 5.897, 5.27], [2.562, 0.027, 10.514], [7.633, 1.156, 9.679], [4.169, 8.107, 4.115], [5.141, 7.433, 9.357], [4.395, 9.909, 9.089], [6.432, 7.211, 6.705], [4.891, 0.644, 5.113], [8.821, 8.172, 0.158], [10.417, 9.731, 3.015], [5.672, 6.155, 0.611], [0.587, 0.148, 0.974], [10.434, 10.263, 5.651], [9.124, 10.142, 8.097], [1.532, 3.854, 0.036], [2.262, 9.62, 4.883], [6.594, 10.089, 6.948], [8.876, 4.458, 3.894], [9.933, 2.108, 3.926], [4.452, 3.148, 5.177], [8.306, 4.758, 1.419], [2.916, 8.541, 10.746], [7.378, 8.556, 9.096], [2.726, 9.808, 1.867], [8.435, 1.874, 1.268], [2.369, 6.155, 2.372], [0.163, 4.669, 5.841], [5.588, 3.672, 10.542], [4.91, 1.249, 10.22], [0.073, 4.984, 2.277], [6.106, 2.491, 2.835], [0.454, 0.258, 8.244], [1.212, 1.227, 5.644], [5.68, 4.692, 8.08], [2.94, 0.167, 7.026], [4.682, 1.803, 7.585], [4.14, 4.274, 1.913], [3.999, 8.232, 6.975], [6.291, 5.603, 3.719], [0.564, 7.925, 1.454], [10.657, 5.102, 8.815], [0.399, 8.86, 9.875], [1.889, 6.038, 7.286], [1.355, 8.565, 7.063], [5.014, 8.534, 1.301], [9.108, 1.457, 6.904], [4.88, 0.353, 1.642], [8.169, 9.072, 4.721], [2.378, 2.124, 9.293], [1.976, 3.775, 4.022], [1.178, 6.939, 4.703], [7.826, 10.292, 2.113], [6.994, 3.361, 5.784]], "Ta": [[1.38, 9.418, 0.537], [8.798, 5.239, 8.623], [7.98, 5.79, 2.868], [6.114, 2.093, 4.639], [9.46, 8.813, 9.473], [4.417, 10.033, 0.276], [3.207, 1.667, 5.621], [1.002, 10.498, 6.669], [0.58, 6.676, 2.826], [5.27, 5.456, 9.805], [1.363, 1.728, 0.064], [2.066, 4.693, 5.62], [7.906, 0.278, 0.442], [3.675, 0.765, 8.805], [8.772, 8.936, 3.016], [2.873, 7.915, 5.476], [5.948, 8.57, 7.805]], "Y": [[10.809, 6.687, 6.685], [5.744, 5.249, 5.914], [4.583, 6.495, 2.478], [9.292, 3.334, 5.742], [6.335, 2.607, 8.721], [0.565, 0.655, 3.5], [4.083, 10.259, 3.478], [1.689, 4.222, 8.894], [2.823, 7.67, 8.783]], "Zr": [[6.785, 7.849, 0.071], [8.399, 10.608, 6.123], [4.898, 2.503, 1.164], [9.628, 3.2, 2.302], [2.124, 4.025, 1.953], [9.551, 1.159, 8.834]]}}, "structure_relaxed_by_dft": {"cubic_cell_side_angstrom": 10.91, "positions_angstrom": {"O": [[10.891, 2.212, 9.885], [9.442, 6.71, 3.488], [3.275, 5.568, 9.67], [0.515, 2.349, 1.915], [8.626, 3.418, 8.346], [8.546, 5.448, 6.618], [2.952, 2.14, 1.296], [9.617, 7.262, 8.047], [2.583, 1.107, 3.611], [7.308, 0.71, 4.722], [7.433, 5.899, 9.673], [2.237, 3.34, 6.828], [7.487, 7.563, 2.171], [9.572, 10.553, 10.36], [6.571, 9.991, 0.041], [3.454, 5.929, 5.366], [2.609, 0.021, 10.579], [7.758, 1.183, 9.619], [4.141, 8.105, 4.169], [5.2, 7.415, 9.406], [4.545, 9.973, 8.958], [6.285, 7.184, 6.639], [4.607, 0.768, 4.999], [8.887, 8.087, 0.054], [10.685, 8.802, 3.004], [5.753, 6.124, 0.674], [0.584, 0.081, 1.027], [10.4, 10.229, 5.407], [9.146, 10.031, 7.927], [1.547, 3.842, 0.205], [2.269, 9.697, 4.942], [6.542, 10.0, 6.851], [8.585, 4.298, 3.849], [9.763, 2.039, 3.883], [4.421, 3.239, 5.185], [8.255, 4.681, 1.341], [3.043, 8.583, 10.658], [7.391, 8.512, 8.982], [2.375, 9.374, 2.167], [8.425, 1.874, 1.214], [2.341, 6.116, 2.531], [10.862, 4.859, 5.661], [5.589, 3.687, 10.508], [4.972, 1.194, 10.261], [0.084, 4.954, 2.405], [6.061, 2.491, 2.86], [0.526, 0.243, 8.161], [1.015, 1.326, 5.507], [5.564, 4.731, 8.081], [2.854, 0.502, 6.921], [4.946, 1.807, 7.608], [4.104, 4.3, 1.915], [3.86, 8.155, 7.086], [6.128, 5.631, 3.691], [0.669, 7.522, 1.014], [10.515, 5.144, 9.25], [0.523, 8.707, 9.668], [1.741, 5.929, 7.413], [1.317, 8.575, 6.948], [5.04, 8.564, 1.282], [9.052, 1.396, 6.785], [4.733, 0.317, 1.657], [8.374, 8.709, 4.884], [2.556, 2.178, 9.369], [2.05, 3.596, 4.248], [1.131, 7.007, 4.689], [8.419, 10.269, 2.169], [6.915, 3.272, 5.854]], "Ta": [[1.452, 9.287, 0.563], [8.838, 5.322, 8.541], [7.811, 5.652, 2.807], [6.002, 2.07, 4.667], [9.52, 8.703, 9.282], [4.532, 10.059, 0.157], [2.924, 1.913, 5.295], [1.033, 10.496, 6.515], [0.56, 6.772, 2.717], [5.146, 5.459, 9.798], [1.431, 1.7, 0.158], [1.848, 4.846, 5.776], [8.087, 0.241, 0.396], [3.772, 0.878, 8.648], [8.814, 8.682, 3.075], [2.797, 7.911, 5.503], [5.846, 8.535, 7.772]], "Y": [[10.004, 6.962, 5.888], [5.631, 5.192, 5.897], [4.495, 6.562, 2.437], [9.183, 3.325, 5.736], [6.5, 2.719, 8.719], [0.421, 0.522, 3.436], [3.943, 10.195, 3.446], [1.554, 4.185, 9.004], [2.429, 7.612, 8.758]], "Zr": [[6.845, 7.766, 0.005], [8.342, 10.525, 6.049], [4.895, 2.523, 1.172], [9.574, 3.194, 2.285], [2.091, 3.989, 2.121], [9.635, 1.164, 8.703]]}}, "run_times": ["melt and quench on the learned potential PET-MAD-S 1.6 (with VASP's single points, to correct its pressure), 6 runs (97 to 103 atoms): 7,507 to 9,701 s each on 4 vCPUs (AMD EPYC).", "r²SCAN+rVV10 relaxation in VASP, 6 runs (97 to 103 atoms): 493 to 1,508 s each on 16 vCPUs (AMD EPYC, Intel Xeon).", "r²SCAN response to a field in VASP, 4 runs (97 to 100 atoms): 1,550 to 3,199 s each on 16 vCPUs (AMD EPYC).", "r²SCAN+rVV10 force constants in VASP, 4 runs (97 to 100 atoms): 458 to 779 s each on 16 vCPUs (AMD EPYC, Intel Xeon).", "r²SCAN+rVV10 elastic constants in VASP, 6 runs (97 to 103 atoms): 488 to 1,663 s each on 16 vCPUs (AMD EPYC, Intel Xeon).", "HSE06 levels in VASP, 4 runs (97 to 100 atoms): 199 to 280 s each on 16 vCPUs (AMD EPYC, Intel Xeon).", "r²SCAN optical spectrum in VASP, 4 runs (97 to 100 atoms): 596 to 1,113 s each on 16 vCPUs (AMD EPYC)."]}